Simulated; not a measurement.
{"material": "ZrO2 with Mg on 3.12% of the cation sites and compensating vacancies on 1.56% of the O sites, as a (111) film at 0% biaxial strain", "series": ["Fluorite oxides with 1 Mg on cation sites and 1 anion vacancy, in a cell of 32 formula units, as a (111) film at 0% strain: the host changes", "ZrO2 with 1 X on cation sites and 1 anion vacancy, in a cell of 32 formula units, as a (111) film at 0% strain: the element X changes", "ZrO2 with n Mg on cation sites and n anion vacancies, in a cell of 32 formula units, as a (111) film at 0% strain: the number n changes", "ZrO2 with 1 Mg on cation sites and 1 anion vacancy, in a cell of 32 formula units, as a (111) film: the strain changes"], "method": "Plane-wave PAW DFT in our DFT code, with static nuclei, in a neutral periodic cell of 32 formula units, Zr31MgO63. Structures were searched with the learned potential PET-MAD, which also proposed the steps, and relaxed on r²SCAN+rVV10's forces at the k-point (¼, ¼, ¼). Values in r²SCAN, PBEsol and LDA are each relaxed again in that functional, on its own lattice, and HSE06's are single points on the r²SCAN+rVV10 structures. Energies, gaps and charges are taken on four k-points that include Γ, after a search for lower electronic states, which also tries spin in the main method, and in the others if the gap is narrow. A gap is between the last filled and the first empty level there, a defect's included. The smooth cutoff is centred at 570 eV, or 510 eV in HSE06. The film is a bulk cell with no surfaces, whose plane is held at this strain from the same composition's stress-free polar phase (positive is tensile). It can stretch and shear out of that plane. The polar phase's long axis is a, its polar and spacer layers alternate along b, and its polar axis is c. Space groups are those of the pure oxides. Each phase was tested for a plateau by relaxing its atoms further, towards 0.001 eV/Å, and then its cell if they moved, and any fall of over 0.5 meV per formula unit was kept. The cations are in one fixed quasi-random arrangement. Coordinations are Hoppe's effective ones, with their weighted bond lengths. PET-MAD tried each compensating vacancy or guest anion on each site in turn, separately in each stress-free phase. The search for the tetragonal phase leans against forms in which Hf and Zr lose their eighth bond, and of two searches for a sevenfold phase, one that keeps it whole is preferred to one that half collapses. Each rival phase is clamped to the same plane, in the lowest of the orientations that fit it best. The polar phase has the film's named orientation, and is listed again in its own lowest one, which is the fair match for its rivals. Lattices are in the first one's axes. The orientations that are tried follow the pure phase's shape and symmetry, so with dopants or vacancies an untried one can lie lower. The other methods keep the main one's orientations, which needn't be their lowest, as the functionals differ in how far they favour a denser one. A phase that wasn't found may last in an orientation that fits less well. Two cells' levels are lined up by the mean electrostatic potential at their O atoms. There is no vibrational, surface or interface energy.", "known_errors": ["The checks against measurements give mean differences, for r²SCAN+rVV10 unless another method is named. Our marks were set beforehand. A value's is in brackets, and changes between compositions or stresses have to be within 50% of their size, with 80% going the right way.", "The polar phase's lattice constants, against measured ones of HfO2 with Ce, Y or Zr and of ZrO2: 0.6% off on 16 values (mark 1%). This met our marks.", "The HSE06 gap, against a film of Hf0.5Zr0.5O2: 6% too high on 1 value (mark 10%). This met our marks.", "The tetragonal phase's energy over the monoclinic's at 0 K, against the heats of that change in hot HfO2 and ZrO2: 28% too high on 2 values (mark 30%); the change is 98% off. This missed our marks.", "Whether the dopants with which one lab found a high remanent polarisation (Y, La, Sr, Ba, Nd, Sm and Er) favour polar over monoclinic HfO2, at 6.25%, more than those with a low one (Al, Ga, In, Mg, Co and Ni): 42 of 42 pairs go the right way. This met our marks. The order within either group wasn't tested.", "Which way HfO2's phases move with more Y, Sr, Ba, Mg or Ce, against experiment: 5 of 6 go the right way. This met our marks. The wrong one is Mg's.", "Other dopants weren't checked, nor the effects of vacancies or strain.", "VASP's r²SCAN+rVV10 differs by 6% on 23 energies (of 36 meV per formula unit on average).", "In undoped crystals, on 33 energies (of 47 meV per formula unit on average), the differences from the RPA are 6% for r²SCAN+rVV10, 33% for r²SCAN, 13% for PBEsol, 35% for LDA and 50% for HSE06.", "A doped cell's stress-free phases are searched twice, the second time harder. So a lower form may remain.", "Another quasi-random arrangement of the dopants changed 84 energies between phases by 24% on average, and 28 meV per formula unit at most."], "doubts": ["Some of these results are doubtful; see the notes after them."], "energy_over_the_polar_phase_meV_per_formula_unit": {"monoclinic (P2₁/c)": {"r²SCAN+rVV10": 41.0, "r²SCAN": 25.5, "PBEsol": 33.2, "HSE06": 16.8, "methods_agree_on_the_sign": "yes among these, but there is no value in LDA"}, "antipolar orthorhombic (Pbca)": {"r²SCAN+rVV10": -9.3, "r²SCAN": -5.5, "PBEsol": -7.1, "LDA": -9.0, "HSE06": -2.8, "methods_agree_on_the_sign": "yes"}, "tetragonal (P4₂/nmc)": {"r²SCAN+rVV10": 16.3, "r²SCAN": 21.0, "PBEsol": 16.0, "LDA": 0.3, "HSE06": 22.1, "methods_agree_on_the_sign": "too close to tell"}, "best-oriented polar": {"r²SCAN+rVV10": 0.0, "r²SCAN": 0.0, "PBEsol": 0.0, "LDA": 0.0, "HSE06": 0.0, "methods_agree_on_the_sign": "too close to tell"}}, "lowest_of_these": {"r²SCAN+rVV10": "antipolar", "r²SCAN": "antipolar", "PBEsol": "antipolar", "LDA": "antipolar", "HSE06": "antipolar"}, "changes": {"from": "ZrO2 with Mg on 3.12% of the cation sites and compensating vacancies on 1.56% of the O sites, stress-free", "the monoclinic (P2₁/c) phase's energy over that of the polar phase in the film's named orientation, in meV per formula unit": {"r²SCAN+rVV10": 74.8, "r²SCAN": 74.9, "PBEsol": 84.4, "HSE06": 79.3, "methods_agree_on_the_sign": "yes among these, but there is no value in LDA"}, "the antipolar orthorhombic (Pbca) phase's energy over that of the polar phase in the film's named orientation, in meV per formula unit": {"r²SCAN+rVV10": 1.2, "r²SCAN": 1.4, "PBEsol": 1.1, "LDA": 0.9, "HSE06": 1.7, "methods_agree_on_the_sign": "too close to tell"}, "the tetragonal (P4₂/nmc) phase's energy over that of the polar phase in the film's named orientation, in meV per formula unit": {"r²SCAN+rVV10": 0.8, "r²SCAN": 0.3, "PBEsol": 0.9, "LDA": 2.5, "HSE06": 0.5, "methods_agree_on_the_sign": "too close to tell"}, "the polar phase's gap, in eV": {"r²SCAN+rVV10": 0.0, "r²SCAN": -0.01, "PBEsol": 0.0, "LDA": 0.0, "HSE06": 0.0, "methods_agree_on_the_sign": "too close to tell"}, "the polar phase's last filled and first empty levels, in eV": {"HSE06": [0.0, 0.0]}}, "phases": {"polar orthorhombic (Pca2₁)": {"search": "PET-MAD relaxed 17 starts, of which 17 kept this phase, and r²SCAN+rVV10 refined 1.", "r²SCAN+rVV10": {"a_b_c_A": [5.264, 5.064, 5.091], "volume_per_cation_site_A3": 33.93, "by_element": {"Mg": {"coordination": 5.5, "bond_A": 2.106, "bader_charge_e": 1.77}, "Zr": {"coordination": 6.7, "bond_A": 2.143, "bader_charge_e": 2.69}, "O": {"coordination": 3.4, "bond_A": 2.142, "bader_charge_e": -1.35}}, "mean_anion_shifts_from_fluorite_A": {"tetragonal_along_a": 0.347, "polar_along_c": 0.272, "antipolar_along_c": 0.269}, "mean_stress_in_the_plane_GPa": 0.3, "rms_shift_from_the_pure_phase_A": 0.08}, "r²SCAN": {"a_b_c_A": [5.28, 5.075, 5.105]}, "PBEsol": {"a_b_c_A": [5.25, 5.054, 5.079]}, "LDA": {"a_b_c_A": [5.205, 5.02, 5.038]}, "gap_eV": {"r²SCAN+rVV10": 4.0, "r²SCAN": 4.06, "PBEsol": 3.59, "LDA": 3.56, "HSE06": 5.14}, "lowest_sites_found": [{"what": "anion vacancy", "bonded_sites": ["Mg", "Zr", "Zr"], "nearest_dopant_A": 2.0}]}, "monoclinic (P2₁/c)": {"search": "PET-MAD relaxed 18 starts, of which 18 kept this phase, and r²SCAN+rVV10 refined 2.", "r²SCAN+rVV10": {"a_b_c_A": [5.096, 5.183, 5.378], "angles_deg": [85.6, 88.7, 90.5], "volume_per_cation_site_A3": 35.4, "by_element": {"Mg": {"coordination": 4.8, "bond_A": 2.084, "bader_charge_e": 1.77}, "Zr": {"coordination": 6.2, "bond_A": 2.131, "bader_charge_e": 2.69}, "O": {"coordination": 3.2, "bond_A": 2.132, "bader_charge_e": -1.35}}, "mean_stress_in_the_plane_GPa": 3.4}, "r²SCAN": {"a_b_c_A": [5.105, 5.202, 5.41], "angles_deg": [85.4, 88.5, 90.5]}, "PBEsol": {"a_b_c_A": [5.086, 5.18, 5.377], "angles_deg": [85.4, 88.5, 90.4]}, "gap_eV": {"r²SCAN+rVV10": 4.26, "r²SCAN": 4.3, "PBEsol": 3.84, "HSE06": 5.4}, "last_filled_and_first_empty_levels'_shifts_from_the_polar_phase_eV": {"HSE06": [-0.18, 0.08]}, "lowest_sites_found": [{"what": "anion vacancy", "bonded_sites": ["Mg", "Zr", "Zr"], "nearest_dopant_A": 2.0}]}, "antipolar orthorhombic (Pbca)": {"search": "PET-MAD relaxed 22 starts, of which 22 kept this phase, and r²SCAN+rVV10 refined 3.", "r²SCAN+rVV10": {"a_b_c_A": [5.264, 5.043, 5.093], "angles_deg": [90.2, 90.0, 90.1], "volume_per_cation_site_A3": 33.8, "by_element": {"Mg": {"coordination": 5.9, "bond_A": 2.136, "bader_charge_e": 1.77}, "Zr": {"coordination": 6.7, "bond_A": 2.148, "bader_charge_e": 2.69}, "O": {"coordination": 3.4, "bond_A": 2.147, "bader_charge_e": -1.35}}, "mean_stress_in_the_plane_GPa": 1.5}, "r²SCAN": {"a_b_c_A": [5.276, 5.056, 5.107], "angles_deg": [90.2, 90.0, 90.2]}, "PBEsol": {"a_b_c_A": [5.252, 5.033, 5.081], "angles_deg": [90.2, 90.0, 90.1]}, "LDA": {"a_b_c_A": [5.211, 4.998, 5.04], "angles_deg": [90.2, 89.9, 90.1]}, "gap_eV": {"r²SCAN+rVV10": 4.06, "r²SCAN": 4.12, "PBEsol": 3.63, "LDA": 3.61, "HSE06": 5.2}, "last_filled_and_first_empty_levels'_shifts_from_the_polar_phase_eV": {"HSE06": [-0.1, -0.04]}, "lowest_sites_found": [{"what": "anion vacancy", "bonded_sites": ["Mg", "Zr", "Zr"], "nearest_dopant_A": 2.0}]}, "tetragonal (P4₂/nmc)": {"search": "PET-MAD relaxed 19 starts, of which 19 kept this phase, and r²SCAN+rVV10 refined 3.", "r²SCAN+rVV10": {"a_b_c_A": [5.194, 5.082, 5.084], "angles_deg": [89.8, 90.9, 90.5], "volume_per_cation_site_A3": 33.54, "by_element": {"Mg": {"coordination": 4.9, "bond_A": 2.084, "bader_charge_e": 1.77}, "Zr": {"coordination": 6.7, "bond_A": 2.154, "bader_charge_e": 2.69}, "O": {"coordination": 3.4, "bond_A": 2.153, "bader_charge_e": -1.35}}, "mean_stress_in_the_plane_GPa": 0.6, "rms_shift_from_the_pure_phase_A": 0.1, "share_of_Hf_and_Zr_with_eight_bonds_of_those_that_vacancies_allow": 1}, "r²SCAN": {"a_b_c_A": [5.215, 5.093, 5.095], "angles_deg": [89.9, 90.8, 90.4]}, "PBEsol": {"a_b_c_A": [5.174, 5.071, 5.072], "angles_deg": [89.9, 90.9, 90.6]}, "LDA": {"a_b_c_A": [5.116, 5.034, 5.035], "angles_deg": [89.8, 91.1, 90.8]}, "gap_eV": {"r²SCAN+rVV10": 4.51, "r²SCAN": 4.53, "PBEsol": 3.94, "LDA": 3.89, "HSE06": 5.63}, "last_filled_and_first_empty_levels'_shifts_from_the_polar_phase_eV": {"HSE06": [-0.13, 0.36]}, "lowest_sites_found": [{"what": "anion vacancy", "bonded_sites": ["Mg", "Zr", "Zr", "Zr"], "nearest_dopant_A": 2.1}]}, "best-oriented polar": {"search": "PET-MAD relaxed 22 starts, of which 22 kept this phase, and r²SCAN+rVV10 refined 3.", "r²SCAN+rVV10": {"a_b_c_A": [5.264, 5.064, 5.091], "volume_per_cation_site_A3": 33.93, "by_element": {"Mg": {"coordination": 5.5, "bond_A": 2.106, "bader_charge_e": 1.77}, "Zr": {"coordination": 6.7, "bond_A": 2.143, "bader_charge_e": 2.69}, "O": {"coordination": 3.4, "bond_A": 2.142, "bader_charge_e": -1.35}}, "mean_stress_in_the_plane_GPa": 0.3}, "r²SCAN": {"a_b_c_A": [5.28, 5.075, 5.105]}, "PBEsol": {"a_b_c_A": [5.25, 5.054, 5.079]}, "LDA": {"a_b_c_A": [5.205, 5.02, 5.038]}, "gap_eV": {"r²SCAN+rVV10": 4.0, "r²SCAN": 4.06, "PBEsol": 3.59, "LDA": 3.56, "HSE06": 5.14}, "last_filled_and_first_empty_levels'_shifts_from_the_polar_phase_eV": {"HSE06": [0.0, 0.0]}}, "non-polar orthorhombic (Pbcn)": {"not_found": "It wasn't found without stress, so it wasn't tried as a film."}}, "r²SCAN+rVV10_structure_of_the_polar_phase": {"cell_A": [[10.527, 0.012, -0.006], [0.005, 10.129, -0.006], [0.005, 0.012, 10.182]], "fractional_positions": {"Mg": "0.0305 0.0296 0.0151", "Zr": "0.0160 0.0081 0.4973; 0.9858 0.2396 0.2466; 0.9862 0.2389 0.7508; 0.0143 0.5116 0.0016; 0.0165 0.5041 0.4959; 0.9861 0.7446 0.2504; 0.9903 0.7340 0.7338; 0.2326 0.0090 0.2490; 0.2286 0.0082 0.7549; 0.2646 0.2413 0.9982; 0.2656 0.2395 0.5000; 0.2345 0.5094 0.2479; 0.2348 0.5060 0.7513; 0.2612 0.7475 0.9979; 0.2666 0.7427 0.4995; 0.5164 0.0100 0.9988; 0.5166 0.0090 0.4991; 0.4842 0.2410 0.2500; 0.4845 0.2393 0.7478; 0.5097 0.5047 0.0017; 0.5155 0.5076 0.5017; 0.4823 0.7417 0.2511; 0.4829 0.7425 0.7498; 0.7387 0.0113 0.2451; 0.7382 0.0101 0.7478; 0.7690 0.2385 0.9980; 0.7666 0.2407 0.4992; 0.7356 0.5041 0.2530; 0.7348 0.5070 0.7547; 0.7474 0.7370 0.0113; 0.7634 0.7415 0.5005", "O": "0.1384 0.1502 0.1297; 0.1163 0.1447 0.3769; 0.1339 0.1408 0.6253; 0.1217 0.1539 0.8750; 0.0654 0.4130 0.1794; 0.1842 0.4082 0.4279; 0.0679 0.4082 0.6778; 0.1844 0.4148 0.9333; 0.1325 0.6475 0.1236; 0.1164 0.6434 0.3745; 0.1350 0.6413 0.6224; 0.1101 0.6450 0.8724; 0.0674 0.9111 0.1879; 0.1849 0.9100 0.4312; 0.0654 0.9073 0.6763; 0.1633 0.9043 0.9258; 0.3863 0.1061 0.1241; 0.3665 0.1060 0.3750; 0.3845 0.1053 0.6249; 0.3668 0.1038 0.8753; 0.3188 0.3428 0.1792; 0.4344 0.3392 0.4321; 0.3173 0.3399 0.6801; 0.4334 0.3393 0.9270; 0.3822 0.6075 0.1260; 0.3656 0.6060 0.3760; 0.3848 0.6061 0.6262; 0.3610 0.6091 0.8762; 0.3183 0.8428 0.1772; 0.4336 0.8410 0.4292; 0.3152 0.8402 0.6813; 0.4312 0.8439 0.9285; 0.6349 0.1434 0.1236; 0.6176 0.1428 0.3734; 0.6342 0.1440 0.6238; 0.6168 0.1430 0.8743; 0.5664 0.4079 0.1811; 0.6831 0.4086 0.4309; 0.5684 0.4101 0.6829; 0.6851 0.4135 0.9336; 0.6289 0.6390 0.1311; 0.6147 0.6437 0.3785; 0.6363 0.6430 0.6297; 0.6083 0.6421 0.8801; 0.5727 0.9036 0.1726; 0.6847 0.9084 0.4259; 0.5688 0.9082 0.6778; 0.6937 0.9082 0.9275; 0.8852 0.1095 0.1228; 0.8674 0.1051 0.3735; 0.8848 0.1066 0.6225; 0.8667 0.1079 0.8716; 0.8176 0.3405 0.1786; 0.9324 0.3397 0.4272; 0.8158 0.3413 0.6789; 0.9297 0.3508 0.9232; 0.8800 0.6066 0.1253; 0.8645 0.6065 0.3762; 0.8852 0.6013 0.6248; 0.8653 0.6403 0.8776; 0.8219 0.8434 0.1701; 0.9334 0.8379 0.4323; 0.8218 0.8409 0.6821"}}, "notes_on_the_results": {"doubts": ["The cell that is listed as the monoclinic phase is strongly distorted, and lies 40% of the way to the tetragonal phase.", "In LDA, the monoclinic phase relaxed to a structure nearer to the tetragonal phase. It ended 0.12 Å rms from the pure tetragonal phase, with 0 atoms over 0.7 Å from its sites, and 6% of the way to the antipolar phase."]}, "run_times": ["one phase's search with PET-MAD, and its r²SCAN+rVV10 relaxations in our DFT code, 5 runs (95 atoms): 528 to 656 s each on 4 vCPUs (AMD EPYC).", "one phase's search with PET-MAD, and its r²SCAN+rVV10 relaxations in our DFT code, 5 runs (95 atoms): 597 to 1,174 s each on 8 vCPUs (AMD EPYC).", "tighter r²SCAN+rVV10 relaxations of the phases in our DFT code, 6 runs (95 atoms): 39 to 95 s each on 8 vCPUs (AMD EPYC, Intel Xeon).", "one phase's r²SCAN+rVV10 relaxations in our DFT code as a clamped film, with starts and steps from PET-MAD, 5 runs (95 atoms): 176 to 601 s each on 8 vCPUs (Intel Xeon).", "r²SCAN+rVV10 single points in our DFT code, with a search for lower electronic states and Bader charges (95 atoms): 3,652 s on 8 vCPUs (Intel Xeon).", "the phases, bands and saddle relaxed again in r²SCAN, in our DFT code, with steps from PET-MAD (95 atoms): 3,185 s on 8 vCPUs (Intel Xeon).", "tighter r²SCAN relaxations of the phases in our DFT code (95 atoms): 550 s on 8 vCPUs (Intel Xeon).", "r²SCAN single points in our DFT code, with a search for lower electronic states (95 atoms): 1,698 s on 8 vCPUs (Intel Xeon).", "the phases, bands and saddle relaxed again in PBEsol, in our DFT code, with steps from PET-MAD (95 atoms): 2,695 s on 8 vCPUs (Intel Xeon).", "tighter PBEsol relaxations of the phases in our DFT code (95 atoms): 189 s on 8 vCPUs (Intel Xeon).", "PBEsol single points in our DFT code, with a search for lower electronic states (95 atoms): 436 s on 8 vCPUs (Intel Xeon).", "the phases, bands and saddle relaxed again in LDA, in our DFT code, with steps from PET-MAD (95 atoms): 3,218 s on 8 vCPUs (Intel Xeon).", "tighter LDA relaxations of the phases in our DFT code (95 atoms): 300 s on 8 vCPUs (Intel Xeon).", "LDA single points in our DFT code, with a search for lower electronic states (95 atoms): 136 s on 8 vCPUs (Intel Xeon).", "HSE06 single points in our DFT code, with a search for lower electronic states (95 atoms): 2,063 s on 16 vCPUs (AMD EPYC)."]}